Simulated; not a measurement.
{"material": "amorphous SiO₂/largely crystalline HfO₂ with an oxide layer of 75% Dy and 25% Sc", "family": "dipole layers between amorphous silica and largely crystalline hafnia", "design": {"dopant": "Sc", "codopant": "Dy", "share": 75}, "added_cations_1e14_per_cm2": {"Dy": 5.44, "Sc": 1.81}, "method": "Learned potentials made this structure. NEP89 quenched the two films, and PET-MAD relaxed them, and then, with every mass set to 25 u, melted the middle of the stack at 5000 K, held it at 3200 K for 4.5 ps, cooled it to 1400 K in 9 ps and then to 100 K, and relaxed it. r²SCAN in our DFT code at 500 eV (PAW, Γ point, dipole correction) then relaxed it for up to 12 steps, towards 0.12 eV/Å. Atoms tagged 0 stayed where the potentials put them, and those tagged 2 moved as one body. The undoped stacks' and crystalline oxides' values were calculated beforehand in our DFT code, with the same PAW files. A threshold shift is the vacuum step of a blank, which is the same stack with a layer of HfO₂, less this stack's. The learned potential is poor for open 4f shells, so it melted Y in place of Dy, and only the DFT relaxation tells the two apart. There Dy is trivalent, with its 4f electrons held in the core, so their levels are left out of the gap.", "check_against_measurements": "This method missed its check: for six elements, differences between mean shifts were 0.32 V off, where 0.25 was allowed and predicting no change gives 0.44. That supports a large change's direction, and not its size. The other quantities are unchecked. Measured with Dy alone, in other stacks: about −0.25 V from a 1 nm cap, of which an unknown share reached the interface (Van Elshocht et al., Journal of Vacuum Science and Technology B 27, 209, 2009). Measured with Sc alone, in other stacks: −0.05 V for a whole film of its oxide, with fixed charge taken out (Adachi et al., ECS Transactions 11(4), 157, 2007).", "limits": "There is no silicon channel, gate metal or fixed charge, and the layer was put at the interface by hand. The potentials have no explicit long-range electrostatics. PET-MAD's energies favour large dipoles more than r²SCAN's do, so it probably exaggerates differences between layers. The slab's free faces can set its gap. The melt's height is fixed by an assumed volume for each oxide, which the added thickness mostly repeats.", "note": "This is one small glass. Its step scatters from glass to glass by 0.6 to 1.2 V, depending on the layer, so only the mean of many is a prediction. A state's shares are as our DFT code divides it among the atoms, and another division would give other shares.", "caution": "Some of these results are doubtful; see the notes after them.", "zero_of_the_shifts": "The blank only adds HfO₂ to HfO₂, which should shift nothing, yet its vacuum step lies 0.26 ± 0.05 V from that of the stack with no layer, for an unknown cause. So the zero of these shifts is unsure by about that much, and those from the blank were mostly more negative than the measured ones.", "threshold_shift_of_all_cells_V": {"mean": -0.432, "standard_error": 0.078, "cells": 127, "mean_from_the_stack_with_no_layer": -0.169}, "r2SCAN": {"vacuum_step_hafnia_less_silica_eV": -1.116, "slab_gap_eV": 4.166, "highest_filled_state_shares": {"Si": 0.0, "O": 0.93, "Hf": 0.03, "Dy": 0.03, "Sc": 0.01}, "lowest_empty_state_shares": {"Si": 0.01, "O": 0.42, "Hf": 0.48, "Dy": 0.07, "Sc": 0.03}, "threshold_shift_V": -0.257, "largest_force_left_eV_per_angstrom": 0.047, "dopants": {"Dy": {"effective_coordination_number": 5.27, "oxygen_bond_angstrom": 2.277, "share_of_its_oxygens_on_Si": 0.58, "share_of_its_oxygens_on_Hf": 0.42}, "Sc": {"effective_coordination_number": 5.0, "oxygen_bond_angstrom": 2.074, "share_of_its_oxygens_on_Si": 0.08, "share_of_its_oxygens_on_Hf": 0.83}}, "Si_O_Si_bridges": 42, "oxygens_on_one_Si": 12, "O_O_bonds": 0}, "structure_from_the_learned_potentials": {"cell_angstrom": [10.5, 10.5, 29.0], "elements": "Si Si Si O Si O Si O O O O Si Si Si Si O O Si O Si Si O O Si O Si O O Si O O Si O Si O Si Si O Si Si Si O O O O O O O O Si O O O O Si O O O O O O O O O O O O O O O O O O Hf Hf O O O O O O O O O Hf O O O O O O O O Hf O O O Hf O Hf O O Hf O Hf Hf Hf O O O Hf O O Hf Hf O O Hf O O Hf Hf O O O Hf Hf O O Hf Hf O Hf O O O O Hf Hf O O Hf O O O Dy O O O Dy Sc O O Sc O O O O O Dy Dy O Dy Dy", "tags": "10111100011101110101110110100110100001000111000001010100100100000101011121111211211122212221211122121122112222222211222211212111121121211212122111111111111111111111", "positions_angstrom": [[3.656, 9.306, 12.884], [4.583, 10.281, 6.274], [3.552, 5.77, 11.109], [7.096, 1.352, 12.471], [8.771, 8.422, 11.982], [8.849, 6.151, 10.38], [7.96, 3.932, 8.66], [3.571, 0.845, 5.516], [2.392, 4.998, 7.778], [6.152, 3.83, 11.121], [5.894, 7.102, 9.755], [5.649, 7.618, 11.269], [2.43, 1.911, 6.033], [2.926, 1.414, 11.526], [4.866, 3.206, 10.499], [2.89, 0.857, 10.006], [4.439, 0.126, 7.877], [1.507, 4.085, 12.34], [9.932, 1.533, 7.532], [8.965, 4.794, 11.292], [8.554, 1.064, 11.693], [4.845, 6.332, 11.929], [4.771, 2.489, 9.055], [3.56, 7.24, 16.34], [4.392, 2.131, 11.694], [3.667, 1.329, 8.679], [3.105, 6.693, 9.875], [2.744, 3.464, 5.605], [8.448, 7.494, 6.831], [9.365, 7.576, 13.177], [2.742, 0.153, 12.496], [3.612, 7.319, 6.561], [1.887, 2.654, 11.71], [7.721, 10.218, 6.093], [0.664, 5.128, 5.912], [2.115, 6.365, 8.61], [6.062, 6.389, 8.3], [1.537, 4.004, 13.965], [2.249, 4.91, 6.153], [8.604, 1.15, 8.386], [9.87, 1.815, 5.929], [3.721, 4.34, 10.402], [9.641, 8.457, 10.598], [7.097, 8.008, 11.956], [9.361, 3.34, 5.591], [0.924, 1.578, 5.464], [7.606, 2.42, 8.201], [9.434, 7.773, 8.109], [8.337, 8.736, 5.79], [9.791, 7.203, 9.575], [4.711, 6.505, 7.439], [8.531, 3.715, 10.174], [7.852, 10.403, 7.705], [9.575, 2.038, 12.412], [9.651, 4.77, 6.335], [9.295, 4.494, 7.907], [0.685, 6.432, 9.346], [6.132, 10.405, 5.747], [3.072, 6.178, 5.505], [8.097, 4.831, 12.648], [4.128, 8.732, 5.975], [7.008, 7.414, 7.525], [8.808, 6.131, 6.0], [6.715, 4.896, 8.289], [2.352, 7.602, 7.571], [3.491, 5.955, 15.321], [8.712, 0.802, 5.349], [8.669, 10.012, 12.374], [2.51, 1.845, 7.66], [8.697, 0.894, 10.037], [4.776, 10.03, 13.881], [0.009, 4.529, 11.861], [8.669, 1.612, 23.577], [3.389, 6.942, 19.6], [8.672, 10.442, 19.42], [9.572, 3.501, 17.816], [4.298, 1.673, 19.806], [8.638, 3.363, 21.623], [6.411, 0.972, 15.852], [4.439, 0.151, 17.76], [0.984, 8.598, 23.651], [4.541, 8.643, 19.99], [6.895, 7.153, 18.695], [9.802, 1.925, 15.729], [4.793, 5.1, 22.107], [8.672, 8.604, 23.587], [8.636, 10.351, 21.631], [2.066, 8.415, 19.439], [5.913, 3.354, 21.811], [3.423, 1.605, 23.589], [8.642, 6.862, 21.622], [7.074, 1.508, 20.099], [0.668, 6.856, 21.822], [3.244, 3.539, 19.422], [4.404, 2.817, 14.7], [7.422, 4.925, 19.477], [3.424, 8.595, 23.577], [7.382, 6.853, 23.204], [10.06, 6.766, 18.04], [10.049, 5.108, 22.109], [6.565, 3.2, 17.865], [7.488, 8.476, 15.392], [7.377, 3.358, 23.203], [3.39, 6.834, 21.629], [8.646, 6.68, 19.53], [3.307, 10.247, 19.415], [10.049, 8.603, 22.12], [3.383, 10.357, 21.632], [3.384, 3.344, 21.624], [3.422, 5.091, 23.583], [10.049, 1.606, 22.116], [0.982, 1.606, 23.646], [0.979, 5.106, 23.641], [7.38, 10.355, 23.211], [6.392, 8.194, 17.02], [9.84, 1.59, 19.976], [0.661, 3.356, 21.825], [2.134, 10.352, 23.221], [6.233, 8.601, 23.635], [0.662, 10.353, 21.837], [8.358, 3.095, 19.48], [2.99, 3.816, 15.788], [6.228, 5.104, 23.633], [1.42, 4.895, 16.486], [8.669, 5.112, 23.574], [5.923, 5.173, 18.104], [6.104, 1.175, 18.379], [9.946, 10.194, 17.776], [2.113, 5.358, 19.413], [2.132, 6.848, 23.214], [0.497, 4.904, 18.215], [1.767, 0.181, 18.284], [4.792, 1.605, 22.113], [9.58, 8.595, 19.904], [6.23, 1.611, 23.636], [6.582, 6.128, 16.421], [8.222, 1.433, 18.027], [4.8, 8.599, 22.111], [0.445, 1.591, 17.459], [5.908, 10.355, 21.827], [9.851, 5.023, 20.024], [2.133, 3.352, 23.212], [5.914, 6.85, 21.812], [4.653, 5.126, 19.916], [2.171, 1.974, 16.197], [8.031, 6.296, 14.528], [6.965, 9.775, 18.359], [4.614, 8.843, 11.585], [4.263, 6.703, 17.769], [4.077, 0.746, 15.641], [7.917, 2.434, 16.339], [9.918, 5.581, 14.878], [7.622, 3.687, 14.839], [0.631, 8.647, 18.085], [2.703, 8.209, 13.529], [2.007, 7.769, 16.513], [1.5, 2.977, 18.669], [2.355, 5.482, 12.173], [4.611, 8.455, 16.068], [1.359, 6.527, 14.547], [9.757, 3.438, 14.101], [4.057, 3.909, 17.584], [6.187, 3.206, 13.207], [6.943, 10.164, 14.084]]}, "structure_after_r2SCAN": {"cell_angstrom": [10.5, 10.5, 29.0], "elements": "Si Si Si O Si O Si O O O O Si Si Si Si O O Si O Si Si O O Si O Si O O Si O O Si O Si O Si Si O Si Si Si O O O O O O O O Si O O O O Si O O O O O O O O O O O O O O O O O O Hf Hf O O O O O O O O O Hf O O O O O O O O Hf O O O Hf O Hf O O Hf O Hf Hf Hf O O O Hf O O Hf Hf O O Hf O O Hf Hf O O O Hf Hf O O Hf Hf O Hf O O O O Hf Hf O O Hf O O O Dy O O O Dy Sc O O Sc O O O O O Dy Dy O Dy Dy", "tags": "10111100011101110101110110100110100001000111000001010100100100000101011121111211211122212221211122121122112222222211222211212111121121211212122111111111111111111111", "positions_angstrom": [[3.618, 9.246, 12.723], [4.583, 10.281, 6.274], [3.563, 5.8, 11.097], [7.089, 1.218, 12.368], [8.824, 8.383, 11.958], [8.822, 6.138, 10.336], [7.96, 3.932, 8.66], [3.571, 0.845, 5.516], [2.392, 4.998, 7.778], [6.174, 3.794, 11.101], [5.929, 7.079, 9.754], [5.661, 7.631, 11.237], [2.43, 1.911, 6.033], [2.917, 1.386, 11.465], [4.869, 3.214, 10.485], [2.914, 0.77, 9.976], [4.439, 0.126, 7.877], [1.498, 4.027, 12.183], [9.932, 1.533, 7.532], [8.959, 4.78, 11.248], [8.574, 0.994, 11.651], [4.847, 6.367, 11.925], [4.771, 2.489, 9.055], [3.562, 7.01, 16.054], [4.36, 2.135, 11.653], [3.667, 1.329, 8.679], [3.103, 6.719, 9.866], [2.744, 3.464, 5.605], [8.448, 7.494, 6.831], [9.406, 7.484, 13.115], [2.731, 0.148, 12.463], [3.612, 7.319, 6.561], [1.854, 2.617, 11.505], [7.721, 10.218, 6.093], [0.664, 5.128, 5.912], [2.115, 6.365, 8.61], [6.062, 6.389, 8.3], [1.577, 3.849, 13.79], [2.249, 4.91, 6.153], [8.604, 1.15, 8.386], [9.87, 1.815, 5.929], [3.77, 4.385, 10.373], [9.692, 8.424, 10.582], [7.103, 8.057, 11.944], [9.361, 3.34, 5.591], [0.924, 1.578, 5.464], [7.606, 2.42, 8.201], [9.434, 7.773, 8.109], [8.337, 8.736, 5.79], [9.799, 7.177, 9.555], [4.711, 6.505, 7.439], [8.54, 3.684, 10.154], [7.852, 10.403, 7.705], [9.565, 2.019, 12.326], [9.651, 4.77, 6.335], [9.295, 4.494, 7.907], [0.682, 6.392, 9.334], [6.132, 10.405, 5.747], [3.072, 6.178, 5.505], [8.088, 4.809, 12.588], [4.128, 8.732, 5.975], [7.008, 7.414, 7.525], [8.808, 6.131, 6.0], [6.715, 4.896, 8.289], [2.352, 7.602, 7.571], [3.479, 5.754, 15.014], [8.712, 0.802, 5.349], [8.764, 9.966, 12.367], [2.51, 1.845, 7.66], [8.716, 0.836, 10.007], [4.767, 9.877, 13.731], [0.009, 4.52, 11.77], [8.705, 1.336, 23.275], [3.388, 6.67, 19.308], [8.705, 10.166, 19.141], [9.603, 3.22, 17.541], [4.326, 1.395, 19.518], [8.675, 3.087, 21.32], [6.398, 0.782, 15.648], [4.488, -0.145, 17.495], [1.02, 8.322, 23.348], [4.565, 8.363, 19.673], [6.896, 6.894, 18.461], [9.823, 1.653, 15.497], [4.829, 4.824, 21.805], [8.708, 8.328, 23.284], [8.672, 10.076, 21.328], [2.082, 8.148, 19.146], [5.949, 3.078, 21.508], [3.459, 1.329, 23.287], [8.678, 6.586, 21.319], [7.113, 1.249, 19.841], [0.705, 6.581, 21.519], [3.27, 3.272, 19.14], [4.442, 2.639, 14.513], [7.462, 4.665, 19.188], [3.461, 8.32, 23.275], [7.419, 6.578, 22.901], [10.07, 6.492, 17.754], [10.085, 4.832, 21.806], [6.599, 2.937, 17.627], [7.454, 8.3, 15.262], [7.414, 3.082, 22.901], [3.426, 6.558, 21.327], [8.666, 6.416, 19.239], [3.33, 9.958, 19.125], [10.085, 8.327, 21.818], [3.42, 10.081, 21.33], [3.42, 3.069, 21.321], [3.459, 4.815, 23.281], [10.086, 1.33, 21.813], [1.018, 1.33, 23.343], [1.016, 4.83, 23.339], [7.416, 10.08, 22.909], [6.326, 7.977, 16.84], [9.893, 1.315, 19.666], [0.697, 3.08, 21.522], [2.17, 10.076, 22.918], [6.27, 8.325, 23.332], [0.698, 10.077, 21.535], [8.383, 2.828, 19.206], [2.992, 3.638, 15.532], [6.264, 4.829, 23.33], [1.45, 4.709, 16.256], [8.706, 4.836, 23.272], [5.948, 4.904, 17.845], [6.124, 0.919, 18.132], [9.966, 9.926, 17.497], [2.136, 5.077, 19.148], [2.168, 6.572, 22.912], [0.514, 4.636, 17.959], [1.823, -0.103, 17.941], [4.828, 1.329, 21.81], [9.624, 8.322, 19.611], [6.266, 1.335, 23.334], [6.567, 5.907, 16.192], [8.24, 1.152, 17.767], [4.837, 8.324, 21.808], [0.471, 1.321, 17.207], [5.944, 10.079, 21.524], [9.872, 4.76, 19.737], [2.169, 3.076, 22.909], [5.951, 6.574, 21.51], [4.684, 4.869, 19.625], [2.171, 1.788, 15.927], [8.049, 6.144, 14.43], [6.98, 9.516, 18.14], [4.597, 8.851, 11.421], [4.255, 6.453, 17.475], [4.047, 0.582, 15.437], [7.94, 2.166, 16.114], [9.951, 5.444, 14.753], [7.7, 3.546, 14.728], [0.643, 8.375, 17.792], [2.652, 8.124, 13.282], [2.008, 7.54, 16.229], [1.531, 2.708, 18.405], [2.331, 5.448, 12.102], [4.598, 8.221, 15.787], [1.338, 6.411, 14.294], [9.833, 3.318, 14.049], [4.089, 3.66, 17.321], [6.236, 3.072, 13.145], [6.927, 9.966, 13.931]]}, "notes_on_the_results": {"known_limit": "Where our DFT code holds a lanthanide's 4f shell in the core, it uses pslibrary's PAW files with an added f projector. That projector was set by agreement with VASP, so a repeat in VASP isn't wholly independent. "}, "run_times": ["melt and quench of 2 cells with the learned potential PET-MAD, 64 runs (164 atoms): 2,870 to 5,125 s each on 4 vCPUs (AMD EPYC).", "r²SCAN relaxation in our DFT code, 128 runs (164 atoms): 122 to 1,159 s each on 16 vCPUs (AMD EPYC, Intel Xeon).", "HSE06 single point in our DFT code, 4 runs (164 atoms): 461 to 818 s each on 16 vCPUs (AMD EPYC, Intel Xeon)."]}